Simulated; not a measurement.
{"formula": "Rb2AgTaS4", "space_group": "Fddd", "property": "pair of antisites", "of": {"defect": "two of Ag, Rb and Ta on each other's sites", "charge": 0}, "method": {"name": "r²SCAN+rVV10 supercell, relaxed in a fixed cell", "program": "dft", "known_error": "It wasn't checked against measurement; in our tests larger cells changed it by up to 0.52 eV, and may change it by more where the two atoms aren't neighbours or leave their sites."}, "notes": ["Only the neutral defect was calculated, though in a crystal with a gap a charged one may cost less.", "The values leave out spin–orbit coupling.", "The remaining notes are on the crystal's structure and ground state.", "r²SCAN+rVV10 puts Cu's and Ag's filled d levels too high, so such a compound's gap is typically 0.6 to 1.1 eV too narrow, and can close."], "structure": {"origin_choice": 2, "cell": {"a": 5.923, "b": 13.451, "c": 23.282}, "sites": [["Rb", "16g", 0.125, 0.125, 0.4443], ["Ag", "8a", 0.125, 0.125, 0.125], ["Ta", "8b", 0.125, 0.125, 0.625], ["S", "32h", 0.09, 0.274, 0.9322]], "relaxed_in": "r²SCAN+rVV10", "starting_structure": "a measured one from the Crystallography Open Database"}, "values": {"energy_to_exchange_two_nearby_atoms_eV": null}, "ground_state": {"method": "r²SCAN+rVV10", "program": "dft", "energy_above_hull_meV_per_atom": 0, "magnetic_order": "none"}, "notes_on_the_results": {"notes": ["Its energy isn't settled. Of the 31 atoms over 5.1 Å away, it moves 2 by more than the 0.5 Å that is allowed. The largest such move is Rb's 0.72 Å, so the supercell may be too small for it, or the crystal unstable. In a supercell of 64 atoms that repeats every 11.8 Å, the calculation gave 1.89 eV for the exchange of Ag–Rb (5.80 Å). A lone swap's energy in this crystal may be very different, so nothing here counts as a value. A learned potential (PET-OMat) gave DFT its first guess. Ag–Rb (4.01 Å) doesn't count, since on relaxing one of the two atoms goes back to its own site. But the exchange of Ag–Rb (4.01 Å) then leaves another defect, with an atom of Ag 2.9 Å from the nearest Ag site. That takes only about 0.9 eV, on the relaxation's k-points and with no further check, so the crystal may disorder more easily than its swap suggests."]}, "run_times": {"this_property": ["The learned potential PET-OMat, relaxations of a supercell with an antisite pair, 2 runs (64 atoms): 77 s (2 defect positions) and 1.8 min (4 defect positions) on 16 vCPUs.", "r²SCAN+rVV10 relaxation in a fixed cell, 4 runs (64 atoms, 6 k-points): from 51 s (6 steps) to 2.6 min (26 steps) on 16 vCPUs (AMD EPYC), summing to 5.7 min.", "r²SCAN+rVV10 relaxation in a fixed cell, 4 runs (64 atoms, 6 k-points): from 6 s (4 steps) to 7 s (9 steps) on one H100 GPU, summing to 24 s.", "r²SCAN+rVV10 single point, 3 runs (64 atoms, 6 k-points, spin-polarised): 5 s each on one H100 GPU, summing to 15 s.", "r²SCAN+rVV10 single point, 12 runs: from 20 s (16 atoms, 24 k-points) to 4.3 min (64 atoms, 6 k-points, spin-polarised) on 4 vCPUs, summing to 26 min.", "r²SCAN+rVV10 single point, 4 runs (64 atoms): from 35 s (8 k-points) to 91 s (6 k-points, spin-polarised) on 16 vCPUs, summing to 3.7 min.", "Together these used 5.0 vCPU-hours and 38 s of an H100.", "Its runs, timed or not, include those on the perfect crystal."]}}